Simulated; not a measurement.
{"material": "amorphous Sc₀.₇Zn₀.₃O₁.₃₅ on monolayer WS₂", "family": "amorphous insulators on monolayer channels", "design": {"channel": "WS2", "host": "Sc", "guest": "Zn", "share": 0.3, "nitrogen": 0}, "what": "one periodic stack of amorphous Sc₀.₇Zn₀.₃O₁.₃₅ and monolayer WS₂, with two interfaces", "formula": "Sc38W12Zn16H8O77S24", "method": "A stack is periodic, with one perfect trigonal prismatic sheet of 12 formula units between the two faces of a film of the insulator. The film was melted and quenched alone by the learned potential PET-MAD, with every mass set to 25 u, and four hydrogens on each face, which extra anions balance (two H₂O in an oxide). Restraints kept it within 21 Å, the anions apart, and each hydrogen on an anion near its face. That potential, with D3's dispersion, laid the sheet on the film and set the stack's height. Then r²SCAN+rVV10 relaxed its atoms for up to about eight steps at Γ, and r²SCAN at one other k-point lined up the sheet and the film's middle by the potentials at their atoms. The insulator's edges are medians over 6 cells of the glass alone, which PET-MAD quenched and r²SCAN relaxed. They are from PBE0 with 1/ε∞ of exact exchange, in one snapshot of PET-MAD's zero-point and 300 K vibrations. The sheet is cut from the 2H crystal, as r²SCAN+rVV10 relaxes that. Its edges are the free sheet's in HSE06, each moved as spin–orbit coupling moves r²SCAN's. The code is our DFT code, but for the crystal, the spin–orbit shifts and the glass's ε∞, which are VASP's.", "check_against_measurements": {"summary": "This method failed its check, against 20 barriers for holes by photoemission on MoS₂ and WS₂ of one or more layers. A change of insulator was 1.31 eV off (root mean square), where 0.5 was allowed and predicting no change gives 1.28. The values were 1.0 eV off, and the worst, one each of TiO₂ and ZnO, 2.5 eV. Three changes of channel on silica were 0.95 eV off, against 0.57. Six conduction edges by internal photoemission were from 0.4 eV too low to 1.4 eV too high. These figures are from before hydrogen was tethered to the anions in the melt. The channel's gap, which the barrier for electrons subtracts, is unchecked, as are the density, the permittivity and the bonds.", "properties": {}}, "caveats": ["The barriers rest on the dipoles of the film's faces, which the potential and the assumed amount of hydrogen set, and the standard errors leave that out. The potential feels no long-range field, and nothing keeps a film unpolarised. So a stack's barriers are for the film's middle, between faces whose own can differ by 2 eV. An insulator that is grown on a sheet may meet it quite differently, and its screening of the sheet's gap isn't included.", "A stack has a gap if r²SCAN gives it over 0.3 eV at its one k-point. The others are averaged in, and the mean is unsound if they are the majority.", "By our own rule, a cell is partly crystallised if its cations' strongest Bragg peak is over half a perfect crystal's. Glassy ones have 0.15 to 0.4 of it, and some lie between.", "The hybrid's gaps of these glasses can miss those of real films by about 2 eV either way. Silica's is 9.9 eV against a measured 8.9 (Afanas'ev and Stesmans, 2000).", "The quick quench leaves defects in some films, such as molecules of water, or silicon with under four anions."], "this_stack": {"electron_barrier_ev": 2.035, "hole_barrier_ev": 1.097, "r2scan_gap_at_one_k_point_ev": 2.155}, "mean_of_all_stacks": {"electron_barrier_ev": 2.009, "hole_barrier_ev": 1.124, "percent_with_a_gap": 100.0}, "partly_crystallised": false, "strongest_bragg_peak_of_the_cations": 0.315, "closest_pair_across_without_hydrogen": {"atoms": "S–O", "angstrom": 2.83}, "hydrogens_on_no_anion": 0, "quench_ps": 15.0, "structure_from_learned_potential": {"lattice_angstrom": [[10.97, 0.0, 0.0], [-5.485, 9.5, 0.0], [0.0, 0.0, 23.5]], "sites_fractional": [["W", 0.1746, 0.6668, 0.0694], ["S", 0.8405, 0.3319, 0.004], ["S", 0.8412, 0.3324, 0.1376], ["W", 0.3415, 0.9995, 0.0698], ["S", 0.0065, 0.6649, 0.0035], ["S", 0.0079, 0.6654, 0.136], ["W", 0.175, 0.1649, 0.0703], ["S", 0.8402, 0.8311, 0.0034], ["S", 0.84, 0.8317, 0.1368], ["W", 0.3417, 0.4986, 0.0698], ["S", 0.0073, 0.1639, 0.0044], ["S", 0.0062, 0.1629, 0.1353], ["W", 0.508, 0.8323, 0.0689], ["S", 0.1742, 0.4987, 0.004], ["S", 0.1752, 0.5011, 0.1355], ["W", 0.5067, 0.3315, 0.0706], ["S", 0.1727, 0.9973, 0.004], ["S", 0.174, 0.9976, 0.137], ["W", 0.6735, 0.6659, 0.07], ["S", 0.3407, 0.3308, 0.0035], ["S", 0.3403, 0.3326, 0.1368], ["W", 0.839, 0.9966, 0.0698], ["S", 0.5075, 0.6647, 0.0028], ["S", 0.5067, 0.6663, 0.1362], ["W", 0.6747, 0.1661, 0.0707], ["S", 0.3406, 0.8332, 0.0026], ["S", 0.343, 0.8338, 0.1348], ["W", 0.8408, 0.498, 0.0705], ["S", 0.509, 0.1663, 0.0043], ["S", 0.5067, 0.1653, 0.1372], ["W", 0.0061, 0.8311, 0.0702], ["S", 0.674, 0.4983, 0.0041], ["S", 0.6736, 0.4998, 0.1363], ["W", 0.0067, 0.3319, 0.0703], ["S", 0.6751, 0.0004, 0.0031], ["S", 0.6735, 0.9977, 0.1364], ["O", 0.6508, 0.2246, 0.7656], ["Sc", 0.7626, 0.9194, 0.3434], ["Zn", 0.4304, 0.8711, 0.4959], ["O", 0.6082, 0.9941, 0.4623], ["O", 0.089, 0.8892, 0.3774], ["Sc", 0.2103, 0.6102, 0.4339], ["Sc", 0.834, 0.8794, 0.8172], ["O", 0.6695, 0.4833, 0.487], ["Zn", 0.019, 0.1611, 0.8611], ["O", 0.1292, 0.7971, 0.713], ["O", 0.8091, 0.3449, 0.5598], ["Sc", 0.4949, 0.1909, 0.8281], ["O", 0.9791, 0.2199, 0.5908], ["Zn", 0.7832, 0.8851, 0.6803], ["O", 0.028, 0.5936, 0.522], ["Sc", 0.6354, 0.4084, 0.573], ["O", 0.3376, 0.0562, 0.6512], ["O", 0.9962, 0.524, 0.7845], ["Sc", 0.6644, 0.0312, 0.7665], ["O", 0.6234, 0.7241, 0.4972], ["O", 0.3395, 0.6703, 0.5113], ["Zn", 0.6816, 0.5467, 0.6821], ["O", 0.3745, 0.6439, 0.2815], ["Sc", 0.4472, 0.2027, 0.3204], ["O", 0.9412, 0.9895, 0.2971], ["O", 0.0917, 0.1868, 0.4186], ["O", 0.3484, 0.0978, 0.8921], ["O", 0.6177, 0.4086, 0.2681], ["Sc", 0.0025, 0.6523, 0.3478], ["O", 0.3707, 0.5629, 0.415], ["O", 0.6351, 0.3606, 0.8758], ["Sc", 0.483, 0.9663, 0.6294], ["Sc", 0.1521, 0.0007, 0.847], ["Sc", 0.0006, 0.6782, 0.6464], ["Zn", 0.8514, 0.7436, 0.5571], ["O", 0.1352, 0.3929, 0.3525], ["O", 0.1207, 0.3597, 0.7727], ["Sc", 0.4786, 0.7254, 0.7196], ["Zn", 0.2944, 0.6492, 0.592], ["O", 0.9257, 0.7625, 0.481], ["O", 0.253, 0.8078, 0.4514], ["O", 0.0011, 0.7674, 0.2728], ["O", 0.4662, 0.767, 0.6311], ["Zn", 0.8264, 0.3847, 0.7395], ["Sc", 0.1256, 0.8019, 0.5173], ["O", 0.3339, 0.5046, 0.6969], ["Zn", 0.663, 0.1717, 0.513], ["O", 0.7854, 0.8663, 0.5884], ["O", 0.5612, 0.9027, 0.3413], ["Sc", 0.7358, 0.9369, 0.5084], ["O", 0.6575, 0.0279, 0.5709], ["O", 0.9585, 0.0486, 0.5111], ["Sc", 0.1626, 0.527, 0.2821], ["O", 0.6419, 0.6952, 0.6863], ["O", 0.206, 0.2075, 0.8334], ["Sc", 0.0302, 0.4287, 0.5637], ["O", 0.8447, 0.141, 0.3563], ["Sc", 0.7364, 0.6862, 0.4363], ["O", 0.9673, 0.9703, 0.8826], ["O", 0.7719, 0.0556, 0.6909], ["Sc", 0.9991, 0.0393, 0.595], ["O", 0.8139, 0.9017, 0.4231], ["O", 0.4985, 0.9931, 0.8313], ["O", 0.0131, 0.318, 0.8963], ["O", 0.3308, 0.0692, 0.7678], ["O", 0.4821, 0.374, 0.3729], ["Sc", 0.288, 0.3508, 0.3899], ["O", 0.2094, 0.7114, 0.2358], ["Sc", 0.3639, 0.8279, 0.2959], ["O", 0.1165, 0.582, 0.6336], ["O", 0.7705, 0.2773, 0.4402], ["Zn", 0.7788, 0.3564, 0.2845], ["Sc", 0.1236, 0.9714, 0.3005], ["Sc", 0.148, 0.5159, 0.7182], ["O", 0.2116, 0.184, 0.5832], ["Zn", 0.4743, 0.6746, 0.35], ["O", 0.1968, 0.0118, 0.4891], ["Sc", 0.7938, 0.1929, 0.6253], ["Sc", 0.0218, 0.9797, 0.4419], ["Sc", 0.0422, 0.1948, 0.3133], ["O", 0.4974, 0.3635, 0.7797], ["O", 0.9577, 0.4994, 0.2897], ["O", 0.8533, 0.572, 0.7134], ["Sc", 0.638, 0.1023, 0.3838], ["O", 0.5074, 0.2154, 0.5302], ["Sc", 0.9833, 0.7086, 0.7826], ["Sc", 0.1441, 0.2549, 0.5116], ["O", 0.0134, 0.9186, 0.7763], ["Zn", 0.6498, 0.5227, 0.3355], ["O", 0.9838, 0.0081, 0.6791], ["O", 0.3225, 0.9959, 0.2948], ["Sc", 0.1646, 0.0057, 0.7056], ["O", 0.0793, 0.3873, 0.4833], ["O", 0.6127, 0.1796, 0.6475], ["O", 0.2201, 0.2219, 0.7028], ["O", 0.9409, 0.3322, 0.6909], ["O", 0.3345, 0.9021, 0.5623], ["O", 0.6401, 0.8371, 0.7806], ["O", 0.157, 0.8172, 0.8326], ["Zn", 0.5003, 0.303, 0.453], ["Zn", 0.2776, 0.9723, 0.4135], ["Sc", 0.3178, 0.0831, 0.5638], ["O", 0.6278, 0.1965, 0.3113], ["O", 0.2986, 0.6757, 0.7636], ["Sc", 0.8536, 0.4872, 0.4659], ["Zn", 0.0425, 0.4276, 0.8336], ["Sc", 0.4246, 0.5468, 0.5036], ["O", 0.873, 0.0974, 0.7972], ["O", 0.8109, 0.577, 0.3873], ["O", 0.0715, 0.322, 0.2467], ["Sc", 0.3088, 0.8615, 0.7743], ["O", 0.5229, 0.3697, 0.6552], ["Zn", 0.5924, 0.701, 0.6025], ["Sc", 0.4927, 0.206, 0.7023], ["Sc", 0.298, 0.3403, 0.7697], ["O", 0.5071, 0.5087, 0.5761], ["Sc", 0.9832, 0.1794, 0.7235], ["O", 0.0045, 0.5145, 0.4094], ["O", 0.4808, 0.9256, 0.7173], ["O", 0.2313, 0.19, 0.3184], ["O", 0.055, 0.8556, 0.5948], ["O", 0.3385, 0.3408, 0.4746], ["O", 0.6613, 0.7, 0.3521], ["Zn", 0.6542, 0.5025, 0.8192], ["O", 0.8019, 0.6801, 0.8222], ["O", 0.8002, 0.5871, 0.6059], ["Sc", 0.9662, 0.3069, 0.4114], ["O", 0.2414, 0.4427, 0.572], ["Sc", 0.3331, 0.3764, 0.6321], ["O", 0.4595, 0.1289, 0.4017], ["O", 0.2123, 0.6953, 0.3493], ["H", 0.1326, 0.7311, 0.2353], ["H", 0.0469, 0.2902, 0.2081], ["H", 0.6175, 0.4501, 0.2317], ["H", 0.9336, 0.7266, 0.2426], ["H", 0.0793, 0.3644, 0.9269], ["H", 0.6705, 0.39, 0.9137], ["H", 0.3511, 0.1698, 0.9165], ["H", 0.4849, 0.9524, 0.8687]]}, "structure_after_r2scan": {"lattice_angstrom": [[10.97, 0.0, 0.0], [-5.485, 9.5, 0.0], [0.0, 0.0, 23.5]], "sites_fractional": [["W", 0.1985, 0.6596, 0.0693], ["S", 0.8637, 0.3239, 0.0036], ["S", 0.8635, 0.3241, 0.137], ["W", 0.3649, 0.991, 0.0695], ["S", 0.0303, 0.6574, 0.0024], ["S", 0.0308, 0.6571, 0.1357], ["W", 0.198, 0.157, 0.07], ["S", 0.8638, 0.8236, 0.0024], ["S", 0.8637, 0.8239, 0.1367], ["W", 0.3655, 0.4912, 0.0698], ["S", 0.0318, 0.1575, 0.0034], ["S", 0.0302, 0.1548, 0.136], ["W", 0.5314, 0.8245, 0.0687], ["S", 0.1988, 0.4916, 0.0037], ["S", 0.1996, 0.4941, 0.136], ["W", 0.5309, 0.3235, 0.0701], ["S", 0.1961, 0.9894, 0.0034], ["S", 0.1973, 0.9895, 0.1369], ["W", 0.6978, 0.6584, 0.0695], ["S", 0.3646, 0.3237, 0.0032], ["S", 0.3644, 0.3242, 0.137], ["W", 0.8641, 0.9899, 0.0692], ["S", 0.5312, 0.657, 0.0023], ["S", 0.5314, 0.6586, 0.1364], ["W", 0.6974, 0.1573, 0.0701], ["S", 0.3648, 0.8256, 0.0019], ["S", 0.3666, 0.8252, 0.1356], ["W", 0.8646, 0.491, 0.0698], ["S", 0.5319, 0.1577, 0.0031], ["S", 0.5306, 0.1569, 0.1371], ["W", 0.0296, 0.8233, 0.0696], ["S", 0.6978, 0.4909, 0.0034], ["S", 0.6981, 0.492, 0.1362], ["W", 0.0311, 0.3242, 0.0702], ["S", 0.6985, 0.992, 0.0023], ["S", 0.6973, 0.9897, 0.1363], ["O", 0.6465, 0.2269, 0.7648], ["Sc", 0.754, 0.9198, 0.3436], ["Zn", 0.4215, 0.872, 0.4949], ["O", 0.5999, 0.9932, 0.4623], ["O", 0.0818, 0.8902, 0.378], ["Sc", 0.2032, 0.61, 0.4335], ["Sc", 0.8298, 0.8828, 0.8169], ["O", 0.6621, 0.4844, 0.4874], ["Zn", 0.0163, 0.1643, 0.8597], ["O", 0.124, 0.7996, 0.7136], ["O", 0.804, 0.3466, 0.5591], ["Sc", 0.492, 0.1948, 0.8273], ["O", 0.9738, 0.2212, 0.5911], ["Zn", 0.7756, 0.8873, 0.679], ["O", 0.021, 0.5948, 0.5231], ["Sc", 0.6269, 0.4085, 0.5739], ["O", 0.3312, 0.0565, 0.6513], ["O", 0.9921, 0.5271, 0.7853], ["Sc", 0.6602, 0.0345, 0.7665], ["O", 0.6156, 0.7232, 0.498], ["O", 0.3307, 0.6711, 0.5107], ["Zn", 0.6775, 0.5501, 0.6819], ["O", 0.3688, 0.6468, 0.2811], ["Sc", 0.4384, 0.2038, 0.3206], ["O", 0.9339, 0.9901, 0.298], ["O", 0.0826, 0.1873, 0.4181], ["O", 0.3471, 0.1044, 0.8927], ["O", 0.6052, 0.4078, 0.2685], ["Sc", 0.9962, 0.6557, 0.3494], ["O", 0.3638, 0.5633, 0.415], ["O", 0.6328, 0.367, 0.8739], ["Sc", 0.4775, 0.9682, 0.629], ["Sc", 0.1494, 0.0049, 0.847], ["Sc", 0.9953, 0.6805, 0.6466], ["Zn", 0.8446, 0.744, 0.5573], ["O", 0.1278, 0.3947, 0.3527], ["O", 0.1148, 0.3615, 0.7729], ["Sc", 0.4735, 0.7284, 0.7195], ["Zn", 0.2876, 0.655, 0.5914], ["O", 0.9182, 0.7629, 0.4808], ["O", 0.2428, 0.8077, 0.4507], ["O", 0.9987, 0.7704, 0.2721], ["O", 0.4598, 0.7682, 0.631], ["Zn", 0.8228, 0.3884, 0.7394], ["Sc", 0.1175, 0.8021, 0.517], ["O", 0.3282, 0.5056, 0.6982], ["Zn", 0.6564, 0.172, 0.5136], ["O", 0.7788, 0.8668, 0.5882], ["O", 0.553, 0.9043, 0.3414], ["Sc", 0.7284, 0.9366, 0.5081], ["O", 0.6522, 0.0294, 0.5711], ["O", 0.951, 0.0502, 0.5111], ["Sc", 0.1563, 0.5296, 0.2831], ["O", 0.6354, 0.697, 0.6855], ["O", 0.2041, 0.2121, 0.8335], ["Sc", 0.0266, 0.4312, 0.5643], ["O", 0.8371, 0.1415, 0.3566], ["Sc", 0.7286, 0.6859, 0.4367], ["O", 0.964, 0.9736, 0.883], ["O", 0.7665, 0.0585, 0.6906], ["Sc", 0.9923, 0.0395, 0.5949], ["O", 0.8049, 0.9013, 0.4236], ["O", 0.4942, 0.9973, 0.8309], ["O", 0.0163, 0.3229, 0.8971], ["O", 0.3262, 0.0728, 0.7679], ["O", 0.4741, 0.3737, 0.3736], ["Sc", 0.2804, 0.3513, 0.3902], ["O", 0.2021, 0.7141, 0.2351], ["Sc", 0.3572, 0.8305, 0.2961], ["O", 0.1113, 0.5845, 0.6345], ["O", 0.7639, 0.2771, 0.4409], ["Zn", 0.7733, 0.3591, 0.2892], ["Sc", 0.1167, 0.9732, 0.3012], ["Sc", 0.1439, 0.5188, 0.7182], ["O", 0.205, 0.1856, 0.5835], ["Zn", 0.4675, 0.6768, 0.3502], ["O", 0.1884, 0.0133, 0.4896], ["Sc", 0.7883, 0.1958, 0.6249], ["Sc", 0.0129, 0.9806, 0.4418], ["Sc", 0.0337, 0.1954, 0.3137], ["O", 0.4918, 0.364, 0.7794], ["O", 0.9508, 0.5031, 0.2899], ["O", 0.8492, 0.5758, 0.7137], ["Sc", 0.6298, 0.1031, 0.3847], ["O", 0.5005, 0.2161, 0.5304], ["Sc", 0.9803, 0.712, 0.7834], ["Sc", 0.1359, 0.255, 0.5119], ["O", 0.011, 0.923, 0.7769], ["Zn", 0.6415, 0.5226, 0.3361], ["O", 0.977, 0.0093, 0.6792], ["O", 0.315, 0.9973, 0.2943], ["Sc", 0.1588, 0.0082, 0.706], ["O", 0.0738, 0.3898, 0.4834], ["O", 0.6067, 0.1825, 0.6465], ["O", 0.2139, 0.2238, 0.703], ["O", 0.936, 0.3355, 0.6907], ["O", 0.3271, 0.9019, 0.5621], ["O", 0.6358, 0.8401, 0.7805], ["O", 0.1546, 0.8218, 0.8332], ["Zn", 0.493, 0.3039, 0.4536], ["Zn", 0.2699, 0.9758, 0.4152], ["Sc", 0.3104, 0.0838, 0.564], ["O", 0.6201, 0.1984, 0.3121], ["O", 0.2938, 0.6792, 0.7635], ["Sc", 0.8464, 0.4869, 0.4679], ["Zn", 0.0392, 0.4297, 0.8335], ["Sc", 0.4159, 0.547, 0.5039], ["O", 0.8692, 0.1003, 0.7972], ["O", 0.8033, 0.5778, 0.3874], ["O", 0.0629, 0.3238, 0.2462], ["Sc", 0.3046, 0.8652, 0.7739], ["O", 0.5169, 0.3725, 0.6556], ["Zn", 0.5852, 0.7015, 0.6018], ["Sc", 0.487, 0.2074, 0.702], ["Sc", 0.294, 0.345, 0.769], ["O", 0.4989, 0.5081, 0.5759], ["Sc", 0.9782, 0.1826, 0.7227], ["O", 0.9967, 0.5162, 0.4102], ["O", 0.477, 0.9293, 0.717], ["O", 0.2229, 0.1908, 0.3189], ["O", 0.0485, 0.8573, 0.5947], ["O", 0.3305, 0.341, 0.475], ["O", 0.654, 0.7008, 0.3519], ["Zn", 0.6508, 0.5067, 0.8163], ["O", 0.7984, 0.6839, 0.8223], ["O", 0.7938, 0.5871, 0.606], ["Sc", 0.9588, 0.3083, 0.4118], ["O", 0.2344, 0.4449, 0.5727], ["Sc", 0.3263, 0.3779, 0.6322], ["O", 0.4519, 0.1292, 0.4019], ["O", 0.2047, 0.6948, 0.3487], ["H", 0.1248, 0.7332, 0.2381], ["H", 0.0116, 0.296, 0.211], ["H", 0.5992, 0.4516, 0.2339], ["H", 0.9203, 0.7278, 0.2464], ["H", 0.0927, 0.3713, 0.9238], ["H", 0.6922, 0.3951, 0.9069], ["H", 0.35, 0.1826, 0.9129], ["H", 0.4792, 0.9551, 0.868]]}, "definitions": "The barrier for holes is the channel's valence edge less the insulator's, and that for electrons is the insulator's conduction edge less the channel's. By our own rule, the glass's valence edge passes over one filled level for every 20 anions, which in oxides usually puts it 0.2 to 0.7 eV under the highest, and with nitrogen can put it further. Its conduction edge passes over up to as many empty levels that are spread over fewer than ten atoms.", "run_times": ["r²SCAN and HSE06 on the channel in our DFT code, 2 runs (3 to 12 atoms): 22 to 28 s each on 16 vCPUs (AMD EPYC, Intel Xeon).", "melt, quench and vibrations of the glass with PET-MAD, 6 runs (115 atoms): 2,001 to 2,467 s each on 4 vCPUs (AMD EPYC).", "r²SCAN relaxation of the glass in our DFT code, 6 runs (115 atoms): 135 to 514 s each on 16 vCPUs (AMD EPYC, Intel Xeon).", "levels of the glass in our DFT code, once with HSE06 and twice with dielectric-dependent PBE0, 6 runs (115 atoms): 299 to 653 s each on 16 vCPUs (AMD EPYC, Intel Xeon).", "melt and quench of the film with PET-MAD, 16 runs (139 atoms): 829 to 2,137 s each on 4 vCPUs (AMD EPYC, Intel Xeon).", "relaxation of the sheet on the film with PET-MAD and D3, 16 runs (175 atoms): 298 to 746 s each on 4 vCPUs (AMD EPYC, Intel Xeon).", "r²SCAN+rVV10 relaxation of the stack in our DFT code, 16 runs (175 atoms): 51 to 235 s each on 16 vCPUs (AMD EPYC, Intel Xeon)."]}